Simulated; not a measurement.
{"formula": "C44H28", "space_group": "P-1", "property": "electric field gradients and quadrupole couplings", "method": {"name": "r²SCAN+rVV10", "program": "dft", "known_error": "In our tests on 74 crystals, 83 quadrupole couplings of various elements lay typically 10% from the measured ones, and within 25% four times in five, though small ones can be far off."}, "notes": ["The gradients are for atoms at rest. Vzz is the tensor's principal value of largest size. A coupling is the size of eQVzz/h, for the isotope's tabulated quadrupole moment Q (Stone, IAEA, INDC(NDS)-0833, 2021). A site's number counts its element's sites in the structure's order.", "Our tests had no ²H. Where water or a CH₃, NH₃ or NH₄ group turns, a measured coupling is an average, and can be far smaller."], "caution": "The crystal's structure or ground state is in some doubt; see the notes after the results.", "values": {"sites": {"C1": {"Vzz_1e21_V_per_m2": 3.04, "asymmetry": 0.09}, "C2": {"Vzz_1e21_V_per_m2": 2.91, "asymmetry": 0.17}, "C3": {"Vzz_1e21_V_per_m2": 3.01, "asymmetry": 0.12}, "C4": {"Vzz_1e21_V_per_m2": 2.91, "asymmetry": 0.18}, "C5": {"Vzz_1e21_V_per_m2": 3.21, "asymmetry": 0.02}, "C6": {"Vzz_1e21_V_per_m2": 2.45, "asymmetry": 0.43}, "C7": {"Vzz_1e21_V_per_m2": 2.9, "asymmetry": 0.11}, "C8": {"Vzz_1e21_V_per_m2": 2.67, "asymmetry": 0.2}, "C9": {"Vzz_1e21_V_per_m2": 2.87, "asymmetry": 0.2}, "C10": {"Vzz_1e21_V_per_m2": 2.74, "asymmetry": 0.17}, "C11": {"Vzz_1e21_V_per_m2": 2.88, "asymmetry": 0.05}, "C12": {"Vzz_1e21_V_per_m2": 2.74, "asymmetry": 0.16}, "C13": {"Vzz_1e21_V_per_m2": 2.5, "asymmetry": 0.42}, "C14": {"Vzz_1e21_V_per_m2": 2.71, "asymmetry": 0.19}, "C15": {"Vzz_1e21_V_per_m2": 2.43, "asymmetry": 0.47}, "C16": {"Vzz_1e21_V_per_m2": 2.98, "asymmetry": 0.15}, "C17": {"Vzz_1e21_V_per_m2": 1.9, "asymmetry": 0.14}, "C18": {"Vzz_1e21_V_per_m2": 2.48, "asymmetry": 0.4}, "C19": {"Vzz_1e21_V_per_m2": 2.75, "asymmetry": 0.09}, "C20": {"Vzz_1e21_V_per_m2": 2.85, "asymmetry": 0.34}, "C21": {"Vzz_1e21_V_per_m2": 2.62, "asymmetry": 0.18}, "C22": {"Vzz_1e21_V_per_m2": 1.91, "asymmetry": 0.51}, "H1": {"Vzz_1e21_V_per_m2": 2.89, "asymmetry": 0.06, "Vzz_axis": "towards a neighbouring C", "isotope": "2H", "quadrupole_coupling_size_MHz": 0.2, "highest_NQR_line_MHz": 0.153}, "H2": {"Vzz_1e21_V_per_m2": 2.84, "asymmetry": 0.06, "Vzz_axis": "towards a neighbouring C", "isotope": "2H", "quadrupole_coupling_size_MHz": 0.196, "highest_NQR_line_MHz": 0.15}, "H3": {"Vzz_1e21_V_per_m2": 2.86, "asymmetry": 0.06, "Vzz_axis": "towards a neighbouring C", "isotope": "2H", "quadrupole_coupling_size_MHz": 0.198, "highest_NQR_line_MHz": 0.151}, "H4": {"Vzz_1e21_V_per_m2": 2.87, "asymmetry": 0.06, "Vzz_axis": "towards a neighbouring C", "isotope": "2H", "quadrupole_coupling_size_MHz": 0.198, "highest_NQR_line_MHz": 0.151}, "H5": {"Vzz_1e21_V_per_m2": 2.89, "asymmetry": 0.06, "Vzz_axis": "towards a neighbouring C", "isotope": "2H", "quadrupole_coupling_size_MHz": 0.199, "highest_NQR_line_MHz": 0.152}, "H6": {"Vzz_1e21_V_per_m2": 2.87, "asymmetry": 0.06, "Vzz_axis": "towards a neighbouring C", "isotope": "2H", "quadrupole_coupling_size_MHz": 0.199, "highest_NQR_line_MHz": 0.152}, "H7": {"Vzz_1e21_V_per_m2": 2.88, "asymmetry": 0.06, "Vzz_axis": "towards a neighbouring C", "isotope": "2H", "quadrupole_coupling_size_MHz": 0.199, "highest_NQR_line_MHz": 0.152}, "H8": {"Vzz_1e21_V_per_m2": 2.86, "asymmetry": 0.07, "Vzz_axis": "towards a neighbouring C", "isotope": "2H", "quadrupole_coupling_size_MHz": 0.198, "highest_NQR_line_MHz": 0.152}, "H9": {"Vzz_1e21_V_per_m2": 2.87, "asymmetry": 0.07, "Vzz_axis": "towards a neighbouring C", "isotope": "2H", "quadrupole_coupling_size_MHz": 0.199, "highest_NQR_line_MHz": 0.152}, "H10": {"Vzz_1e21_V_per_m2": 2.87, "asymmetry": 0.06, "Vzz_axis": "towards a neighbouring C", "isotope": "2H", "quadrupole_coupling_size_MHz": 0.198, "highest_NQR_line_MHz": 0.152}, "H11": {"Vzz_1e21_V_per_m2": 2.93, "asymmetry": 0.06, "Vzz_axis": "towards a neighbouring C", "isotope": "2H", "quadrupole_coupling_size_MHz": 0.203, "highest_NQR_line_MHz": 0.155}, "H12": {"Vzz_1e21_V_per_m2": 2.88, "asymmetry": 0.06, "Vzz_axis": "towards a neighbouring C", "isotope": "2H", "quadrupole_coupling_size_MHz": 0.199, "highest_NQR_line_MHz": 0.152}, "H13": {"Vzz_1e21_V_per_m2": 2.88, "asymmetry": 0.06, "Vzz_axis": "towards a neighbouring C", "isotope": "2H", "quadrupole_coupling_size_MHz": 0.199, "highest_NQR_line_MHz": 0.152}, "H14": {"Vzz_1e21_V_per_m2": 2.89, "asymmetry": 0.06, "Vzz_axis": "towards a neighbouring C", "isotope": "2H", "quadrupole_coupling_size_MHz": 0.2, "highest_NQR_line_MHz": 0.153}}}, "structure": {"cell": {"a": 7.447, "b": 8.944, "c": 10.816, "alpha": 79.21, "beta": 74.28, "gamma": 83.75}, "sites": [["C", "2i", 0.0195, 0.1315, 0.3701], ["C", "2i", 0.0342, 0.9501, 0.8163], ["C", "2i", 0.0646, 0.0348, 0.2777], ["C", "2i", 0.1241, 0.7558, 0.6329], ["C", "2i", 0.1408, 0.3458, 0.6994], ["C", "2i", 0.181, 0.8385, 0.8193], ["C", "2i", 0.2139, 0.5419, 0.0166], ["C", "2i", 0.2101, 0.2649, 0.801], ["C", "2i", 0.2228, 0.3205, 0.5727], ["C", "2i", 0.2219, 0.7395, 0.7278], ["C", "2i", 0.2315, 0.4228, 0.1163], ["C", "2i", 0.2846, 0.8202, 0.9193], ["C", "2i", 0.289, 0.6795, 0.0103], ["C", "2i", 0.3197, 0.4434, 0.2098], ["C", "2i", 0.3603, 0.1571, 0.7778], ["C", "2i", 0.3727, 0.2133, 0.5486], ["C", "2i", 0.3861, 0.9242, 0.9501], ["C", "2i", 0.3852, 0.6992, 0.1024], ["C", "2i", 0.3961, 0.5811, 0.2045], ["C", "2i", 0.4328, 0.076, 0.8886], ["C", "2i", 0.4412, 0.1316, 0.6507], ["C", "2i", 0.4547, 0.8519, 0.0624], ["H", "2i", 0.0029, 0.9748, 0.1118], ["H", "2i", 0.023, 0.4279, 0.7196], ["H", "2i", 0.0953, 0.119, 0.4443], ["H", "2i", 0.1453, 0.5278, 0.9434], ["H", "2i", 0.1605, 0.6799, 0.5612], ["H", "2i", 0.1461, 0.2834, 0.9002], ["H", "2i", 0.1765, 0.9465, 0.2786], ["H", "2i", 0.1765, 0.3136, 0.1223], ["H", "2i", 0.1695, 0.384, 0.4929], ["H", "2i", 0.3329, 0.6507, 0.7304], ["H", "2i", 0.3303, 0.3494, 0.2873], ["H", "2i", 0.4385, 0.193, 0.4502], ["H", "2i", 0.4644, 0.5934, 0.2783], ["H", "2i", 0.4415, 0.9516, 0.3686]], "relaxed_in": "r²SCAN+rVV10", "starting_structure": "a measured one from the Crystallography Open Database"}, "ground_state": {"method": "r²SCAN+rVV10", "program": "dft", "energy_above_hull_meV_per_atom": 176, "magnetic_order": "none"}, "notes_on_the_results": {"notes": ["The remaining notes are on the crystal's structure and ground state.", "Its volume ends 5% smaller than in the measured structure from which it began. The calculation leaves out thermal and zero-point expansion.", "In our tests on crystals of molecules, so narrow a gap in r²SCAN+rVV10 was typically 25 to 40% narrower than HSE06's, which may itself be too narrow."]}, "run_times": {"this_property": ["r²SCAN+rVV10 single point with electric field gradients (72 atoms, 60 k-points): 46 s on 16 vCPUs (Intel Xeon)."]}}